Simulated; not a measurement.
{"series": "Ions by the loss of Cl from GeClₙ(OMe), in the gas", "what_changes": "the number of Cl ligands, n", "about": "These values are gathered from the members' own records, and the series may have further members that aren't given here. A pair of members is compared in the methods that have both. The methods disagree on it if two put it in opposite orders, each by more than any stated margin, and it's otherwise too close to tell if one is within that margin. Signs are counted likewise. A percentage is null where the mean size is within the margin. Agreement between methods doesn't show that they're right.", "quantities": [{"quantity": "the threshold at 0 K of dissociative attachment, with the electron on what is lost, in eV", "methods_and_checks": ["A threshold is the least energy that an electron has to bring for the parts at rest, with no barrier or resonance calculated, and a negative one means that the step gives out energy. Single points in PySCF, in a triple-zeta basis with diffuse functions (quadruple zeta for CCSD(T)), on ωB97X-D3(BJ) structures, with a shared spin–orbit shift and, unless the value is vertical, zero-point energy. A member may never have been made. Each ion has the lowest form that any start reached. Other isomers weren't searched for, and may lie lower. Thresholds of attachment aren't checked against measurements."], "members": [{"member": "e⁻ + GeCl(OMe) → Ge(OMe) + Cl⁻", "ωB97M-V": 0.73, "PBE0-D3(BJ)": 0.78, "r²SCAN-D4": 0.76, "B2GP-PLYP-D3(BJ)": 0.77, "CCSD(T)": 0.75}, {"member": "e⁻ + GeCl2(OMe) → GeCl(OMe) + Cl⁻", "ωB97M-V": -1.8, "PBE0-D3(BJ)": -1.58, "r²SCAN-D4": -1.52, "B2GP-PLYP-D3(BJ)": -1.71, "CCSD(T)": -1.74}, {"member": "e⁻ + GeCl3(OMe) → GeCl2(OMe) + Cl⁻", "ωB97M-V": 0.29, "PBE0-D3(BJ)": 0.29, "r²SCAN-D4": 0.21, "B2GP-PLYP-D3(BJ)": 0.36, "CCSD(T)": 0.42}], "agreement": {"margin": 0.05, "all methods": {"on_each_member's_sign": {"agree": 3, "disagree": 0}, "on_each_pair's_order": {"agree": 3, "disagree": 0}}, "PBE0-D3(BJ) against ωB97M-V": {"on_each_member's_sign": {"agree": 3, "disagree": 0}, "on_each_pair's_order": {"agree": 3, "disagree": 0}, "mean_difference": 0.09, "mean_absolute_difference_as_percent_of_the_mean_size": 9.6, "mean_absolute_difference_in_changes_between_members_as_percent_of_their_mean_size": 8.7}, "r²SCAN-D4 against ωB97M-V": {"on_each_member's_sign": {"agree": 3, "disagree": 0}, "on_each_pair's_order": {"agree": 3, "disagree": 0}, "mean_difference": 0.0767, "mean_absolute_difference_as_percent_of_the_mean_size": 13.8, "mean_absolute_difference_in_changes_between_members_as_percent_of_their_mean_size": 14.2}, "B2GP-PLYP-D3(BJ) against ωB97M-V": {"on_each_member's_sign": {"agree": 3, "disagree": 0}, "on_each_pair's_order": {"agree": 3, "disagree": 0}, "mean_difference": 0.0667, "mean_absolute_difference_as_percent_of_the_mean_size": 7.1, "mean_absolute_difference_in_changes_between_members_as_percent_of_their_mean_size": 2.0}, "CCSD(T) against ωB97M-V": {"on_each_member's_sign": {"agree": 3, "disagree": 0}, "on_each_pair's_order": {"agree": 3, "disagree": 0}, "mean_difference": 0.07, "mean_absolute_difference_as_percent_of_the_mean_size": 7.4, "mean_absolute_difference_in_changes_between_members_as_percent_of_their_mean_size": 4.3}}}, {"quantity": "the threshold at 0 K of dissociative ionisation, in eV", "methods_and_checks": ["A threshold is the least energy that an electron has to bring for the parts at rest, with no barrier or resonance calculated, and a negative one means that the step gives out energy. Single points in PySCF, in a triple-zeta basis with diffuse functions (quadruple zeta for CCSD(T)), on ωB97X-D3(BJ) structures, with a shared spin–orbit shift and, unless the value is vertical, zero-point energy. A member may never have been made. Each ion has the lowest form that any start reached. Other isomers weren't searched for, and may lie lower. The check that follows covers only the members that are marked as within it. On 16 measured thresholds of dissociative ionisation (of halomethanes, three hydrides and three carbonyls), ωB97M-V is off by a mean of 0.25 eV (2.1%), which passes the limit of 3% that was set beforehand, as do its trends."], "members": [{"member": "e⁻ + GeCl(OMe) → Ge(OMe)⁺ + Cl + 2 e⁻", "ωB97M-V": 10.73, "PBE0-D3(BJ)": 10.83, "r²SCAN-D4": 10.9, "B2GP-PLYP-D3(BJ)": 10.68, "CCSD(T)": 10.73}, {"member": "e⁻ + GeCl2(OMe) → GeCl(OMe)⁺ + Cl + 2 e⁻", "ωB97M-V": 11.48, "PBE0-D3(BJ)": 11.48, "r²SCAN-D4": 11.5, "B2GP-PLYP-D3(BJ)": 11.43, "CCSD(T)": 11.51}, {"member": "e⁻ + GeCl3(OMe) → GeCl2(OMe)⁺ + Cl + 2 e⁻", "ωB97M-V": 11.9, "PBE0-D3(BJ)": 11.87, "r²SCAN-D4": 11.9, "B2GP-PLYP-D3(BJ)": 11.83, "CCSD(T)": 11.89}], "agreement": {"margin": 0.05, "all methods": {"on_each_member's_sign": {"agree": 3, "disagree": 0}, "on_each_pair's_order": {"agree": 3, "disagree": 0}}, "PBE0-D3(BJ) against ωB97M-V": {"on_each_member's_sign": {"agree": 3, "disagree": 0}, "on_each_pair's_order": {"agree": 3, "disagree": 0}, "mean_difference": 0.0233, "mean_absolute_difference_as_percent_of_the_mean_size": 0.4, "mean_absolute_difference_in_changes_between_members_as_percent_of_their_mean_size": 11.1}, "r²SCAN-D4 against ωB97M-V": {"on_each_member's_sign": {"agree": 3, "disagree": 0}, "on_each_pair's_order": {"agree": 3, "disagree": 0}, "mean_difference": 0.0633, "mean_absolute_difference_as_percent_of_the_mean_size": 0.6, "mean_absolute_difference_in_changes_between_members_as_percent_of_their_mean_size": 14.5}, "B2GP-PLYP-D3(BJ) against ωB97M-V": {"on_each_member's_sign": {"agree": 3, "disagree": 0}, "on_each_pair's_order": {"agree": 3, "disagree": 0}, "mean_difference": -0.0567, "mean_absolute_difference_as_percent_of_the_mean_size": 0.5, "mean_absolute_difference_in_changes_between_members_as_percent_of_their_mean_size": 1.7}, "CCSD(T) against ωB97M-V": {"on_each_member's_sign": {"agree": 3, "disagree": 0}, "on_each_pair's_order": {"agree": 3, "disagree": 0}, "mean_difference": 0.00667, "mean_absolute_difference_as_percent_of_the_mean_size": 0.1, "mean_absolute_difference_in_changes_between_members_as_percent_of_their_mean_size": 3.4}}}, {"quantity": "the threshold at 0 K of dissociative attachment, with the electron on what remains, in eV", "methods_and_checks": ["A threshold is the least energy that an electron has to bring for the parts at rest, with no barrier or resonance calculated, and a negative one means that the step gives out energy. Single points in PySCF, in a triple-zeta basis with diffuse functions (quadruple zeta for CCSD(T)), on ωB97X-D3(BJ) structures, with a shared spin–orbit shift and, unless the value is vertical, zero-point energy. A member may never have been made. Each ion has the lowest form that any start reached. Other isomers weren't searched for, and may lie lower. Thresholds of attachment aren't checked against measurements."], "members": [{"member": "e⁻ + GeCl(OMe) → Ge(OMe)⁻ + Cl", "ωB97M-V": 3.7, "PBE0-D3(BJ)": 3.54, "r²SCAN-D4": 3.51, "B2GP-PLYP-D3(BJ)": 3.66, "CCSD(T)": 3.58}, {"member": "e⁻ + GeCl2(OMe) → GeCl(OMe)⁻ + Cl", "ωB97M-V": 1.02, "PBE0-D3(BJ)": 1.1, "r²SCAN-D4": 1.16, "B2GP-PLYP-D3(BJ)": 1.05, "CCSD(T)": 1.0}, {"member": "e⁻ + GeCl3(OMe) → GeCl2(OMe)⁻ + Cl", "ωB97M-V": 0.3, "PBE0-D3(BJ)": 0.4, "r²SCAN-D4": 0.41, "B2GP-PLYP-D3(BJ)": 0.38, "CCSD(T)": 0.41}], "agreement": {"margin": 0.05, "all methods": {"on_each_member's_sign": {"agree": 3, "disagree": 0}, "on_each_pair's_order": {"agree": 3, "disagree": 0}}, "PBE0-D3(BJ) against ωB97M-V": {"on_each_member's_sign": {"agree": 3, "disagree": 0}, "on_each_pair's_order": {"agree": 3, "disagree": 0}, "mean_difference": 0.00667, "mean_absolute_difference_as_percent_of_the_mean_size": 6.8, "mean_absolute_difference_in_changes_between_members_as_percent_of_their_mean_size": 7.6}, "r²SCAN-D4 against ωB97M-V": {"on_each_member's_sign": {"agree": 3, "disagree": 0}, "on_each_pair's_order": {"agree": 3, "disagree": 0}, "mean_difference": 0.02, "mean_absolute_difference_as_percent_of_the_mean_size": 8.8, "mean_absolute_difference_in_changes_between_members_as_percent_of_their_mean_size": 9.7}, "B2GP-PLYP-D3(BJ) against ωB97M-V": {"on_each_member's_sign": {"agree": 3, "disagree": 0}, "on_each_pair's_order": {"agree": 3, "disagree": 0}, "mean_difference": 0.0233, "mean_absolute_difference_as_percent_of_the_mean_size": 3.0, "mean_absolute_difference_in_changes_between_members_as_percent_of_their_mean_size": 3.5}, "CCSD(T) against ωB97M-V": {"on_each_member's_sign": {"agree": 3, "disagree": 0}, "on_each_pair's_order": {"agree": 3, "disagree": 0}, "mean_difference": -0.01, "mean_absolute_difference_as_percent_of_the_mean_size": 5.0, "mean_absolute_difference_in_changes_between_members_as_percent_of_their_mean_size": 6.8}}}]}